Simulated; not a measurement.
{"formula": "Ba2Fe3HP6O22", "space_group": "P-1", "property": "band gap and magnetic moments under pressure", "method": {"name": "r²SCAN+U (U = 2.5 eV on Fe), from cells of slightly less and more volume with the shape and atoms relaxed, at 0 K", "program": "dft", "known_error": "In our tests of r²SCAN on nine mostly stiff crystals without moments, the gap's dE/d ln V was on average 1.0 eV from the measured one and its dE/dP 7 meV per GPa, though a soft crystal's error per GPa can be many times that, and those tests say nothing of a magnet's slopes."}, "notes": ["The remaining notes are on the crystal's structure and ground state.", "In our tests on oxides, the gap in r²SCAN with a U missed measured ones by 0.5 eV on average, and was about as often too wide as too narrow.", "r²SCAN+U can choose the wrong magnetic order, or give one to a crystal that really has none."], "caution": "Some of these results are doubtful; see the notes after them.", "structure": {"cell": {"a": 4.866, "b": 7.919, "c": 11.316, "alpha": 89.01, "beta": 89.5, "gamma": 87.13}, "sites": [["Ba", "2i", 0.2665, 0.9962, 0.3245], ["Fe", "1a", 0, 0, 0], ["Fe", "2i", 0.276, 0.5065, 0.2949], ["H", "1h", 0.5, 0.5, 0.5], ["P", "2i", 0.1839, 0.7033, 0.5506], ["P", "2i", 0.238, 0.3018, 0.8439], ["P", "2i", 0.4759, 0.2416, 0.0766], ["O", "2i", 0.0235, 0.4368, 0.8098], ["O", "2i", 0.0801, 0.32, 0.3777], ["O", "2i", 0.1301, 0.1232, 0.8491], ["O", "2i", 0.1406, 0.6794, 0.417], ["O", "2i", 0.2287, 0.7967, 0.9589], ["O", "2i", 0.2732, 0.8831, 0.5702], ["O", "2i", 0.3118, 0.0822, 0.0927], ["O", "2i", 0.3272, 0.3524, 0.9741], ["O", "2i", 0.4067, 0.5631, 0.5871], ["O", "2i", 0.4552, 0.3418, 0.1889], ["O", "2i", 0.4944, 0.3007, 0.7651]], "relaxed_in": "r²SCAN+U (U = 2.5 eV on Fe)", "starting_structure": "a calculated one from the Materials Project"}, "values": {"gap_slope_with_pressure_meV_per_GPa": null, "gap_slope_with_log_volume_eV": null, "least_direct_gap_slope_with_log_volume_eV": null, "log_moment_slope_with_log_volume": 0.0, "hydrostatic_bulk_modulus_GPa": 69.7}, "ground_state": {"method": "r²SCAN+U", "program": "dft", "energy_above_hull_meV_per_atom": 0, "band_gap_eV": 2.86, "magnetic_order": "antiferromagnetic"}, "notes_on_the_results": {"notes": ["With 2% less and more volume (steps of 0.02 in ln V), and the shape and atoms relaxed, in the same magnetic order, the pressure changes by +1.43 and −1.36 GPa, which is a bulk modulus of 69.7 GPa. Each 1% of volume changes a by 0.36%, b by 0.48% and c by 0.17%, and the angles too.", "The r²SCAN+U gap changes by +47 meV when squeezed and by −58 meV when stretched. Those make no single slope. The squeezed side alone gives a dE/d ln V of −2.33 eV and the stretched side −2.90, and neither counts as a result.", "The least direct gap changes by +30 meV when squeezed and by −64 meV when stretched. Those make no single slope. The squeezed side alone gives a dE/d ln V of −1.51 eV and the stretched side −3.21, and neither counts as a result.", "The integral of the spin density's size, which is 0.44 μB per atom, changes by 0.00% when squeezed and by 0.00% when stretched, so d ln m/d ln V is 0.00."]}, "run_times": {"this_property": ["r²SCAN+U relaxation in a fixed cell, 9 runs (68 atoms, 48 k-points, spin-polarised): from 79 s (4 steps) to 3.4 min (6 steps) on 16 vCPUs, summing to 19 min.", "r²SCAN+U single point with band energies, 3 runs (68 atoms, 48 k-points, spin-polarised): from 2.6 min (bands at 40 k-points) to 3.4 min (bands at 29 k-points) on 16 vCPUs (Intel Xeon), summing to 9.3 min.", "Together these used 7.6 vCPU-hours."]}}